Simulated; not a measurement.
{"series": "Hf0.5Zr0.5O2 with n Gd on cation sites, n Sc on cation sites and n anion vacancies, in a cell of 32 formula units, stress-free", "what_changes": "the number n", "about": "These values are gathered from the members' own records, and the series may have further members that aren't given here. A pair of members is compared in the methods that have both. The methods disagree on it if two put it in opposite orders, each by more than any stated margin, and it's otherwise too close to tell if one is within that margin. Signs are counted likewise. A percentage is null where the mean size is within the margin. Agreement between methods doesn't show that they're right.", "quantities": [{"quantity": "the monoclinic (P2₁/c) phase's energy over the polar phase's, in meV per formula unit", "methods_and_checks": ["DFT, from structures that the learned potential PET-MAD proposed. Each semilocal functional has its own relaxations, and any other method is a single point on those of r²SCAN+rVV10. The nearest checks against measurements follow, for r²SCAN+rVV10. The tetragonal phase's energy over the monoclinic's at 0 K, against the heats of that change in hot HfO2 and ZrO2: 28% too high on 2 values (mark 30%); the change is 98% off. This missed our marks. Whether the dopants with which one lab found a high remanent polarisation (Y, La, Sr, Ba, Nd, Sm and Er) favour polar over monoclinic HfO2, at 6.25%, more than those with a low one (Al, Ga, In, Mg, Co and Ni): 42 of 42 pairs go the right way. This met our marks. The order within either group wasn't tested. Which way HfO2's phases move with more Y, Sr, Ba, Mg or Ce, against experiment: 5 of 6 go the right way. This met our marks. The wrong one is Mg's."], "members": [{"member": "n = 0 (Hf16Zr16O64)", "r²SCAN+rVV10": -38.9, "r²SCAN": -55.7, "PBEsol": -56.4, "LDA": -44.2, "HSE06": -65.6}, {"member": "n = 1 (Hf15Zr15GdScO63)", "r²SCAN+rVV10": -32.2, "r²SCAN": -48.6, "PBEsol": -50.5, "LDA": -37.8, "HSE06": -59.7}, {"member": "n = 2 (Hf14Zr14Gd2Sc2O62)", "note": "Its own record lists a doubt. The cell that is listed as the polar phase is strongly distorted, and lies 35% of the way to the tetragonal phase.", "r²SCAN": -33.7, "PBEsol": -32.9, "LDA": -13.5, "HSE06": -45.5}]}, {"quantity": "the tetragonal (P4₂/nmc) phase's energy over the polar phase's, in meV per formula unit", "methods_and_checks": ["DFT, from structures that the learned potential PET-MAD proposed. Each semilocal functional has its own relaxations, and any other method is a single point on those of r²SCAN+rVV10. The nearest checks against measurements follow, for r²SCAN+rVV10. The tetragonal phase's energy over the monoclinic's at 0 K, against the heats of that change in hot HfO2 and ZrO2: 28% too high on 2 values (mark 30%); the change is 98% off. This missed our marks. Whether the dopants with which one lab found a high remanent polarisation (Y, La, Sr, Ba, Nd, Sm and Er) favour polar over monoclinic HfO2, at 6.25%, more than those with a low one (Al, Ga, In, Mg, Co and Ni): 42 of 42 pairs go the right way. This met our marks. The order within either group wasn't tested. Which way HfO2's phases move with more Y, Sr, Ba, Mg or Ce, against experiment: 5 of 6 go the right way. This met our marks. The wrong one is Mg's."], "members": [{"member": "n = 0 (Hf16Zr16O64)", "r²SCAN+rVV10": 53.9, "r²SCAN": 56.4, "PBEsol": 50.5, "LDA": 39.2, "HSE06": 54.2}, {"member": "n = 1 (Hf15Zr15GdScO63)", "note": "Its own record lists a doubt. Of the Hf and Zr that could have eight bonds in the tetragonal cell, fewer keep them in r²SCAN (53%) than in r²SCAN+rVV10 (99%). So that cell has distorted there, and part of the difference between the functionals is one of structure.", "r²SCAN+rVV10": 22.7, "PBEsol": 20.1, "LDA": 6.5, "HSE06": 23.4}, {"member": "n = 2 (Hf14Zr14Gd2Sc2O62)", "note": "Its own record lists a doubt. The cell that is listed as the polar phase is strongly distorted, and lies 35% of the way to the tetragonal phase.", "r²SCAN": 0.0, "PBEsol": -6.0, "LDA": -18.0, "HSE06": -0.1}]}, {"quantity": "the polar phase's gap, in eV", "methods_and_checks": ["DFT, from structures that the learned potential PET-MAD proposed. Each semilocal functional has its own relaxations, and any other method is a single point on those of r²SCAN+rVV10. The gap counts a defect's level. The nearest checks against measurements follow. The HSE06 gap, against a film of Hf0.5Zr0.5O2: 6% too high on 1 value (mark 10%). This met our marks."], "members": [{"member": "n = 0 (Hf16Zr16O64)", "r²SCAN+rVV10": 4.58, "r²SCAN": 4.58, "PBEsol": 4.03, "LDA": 4.05, "HSE06": 5.72}, {"member": "n = 1 (Hf15Zr15GdScO63)", "r²SCAN+rVV10": 3.74, "r²SCAN": 3.8, "PBEsol": 3.34, "LDA": 3.3, "HSE06": 4.83}, {"member": "n = 2 (Hf14Zr14Gd2Sc2O62)", "note": "Its own record lists a doubt. The cell that is listed as the polar phase is strongly distorted, and lies 35% of the way to the tetragonal phase.", "r²SCAN+rVV10": 4.31, "r²SCAN": 4.33, "PBEsol": 3.83, "LDA": 3.86, "HSE06": 5.46}], "agreement": {"margin": 0.03, "all methods": {"on_each_member's_sign": {"agree": 3, "disagree": 0}, "on_each_pair's_order": {"agree": 3, "disagree": 0}}, "r²SCAN against r²SCAN+rVV10": {"on_each_member's_sign": {"agree": 3, "disagree": 0}, "on_each_pair's_order": {"agree": 3, "disagree": 0}, "mean_difference": 0.0267, "mean_absolute_difference_as_percent_of_the_mean_size": 0.6, "mean_absolute_difference_in_changes_between_members_as_percent_of_their_mean_size": 7.1}, "PBEsol against r²SCAN+rVV10": {"on_each_member's_sign": {"agree": 3, "disagree": 0}, "on_each_pair's_order": {"agree": 3, "disagree": 0}, "mean_difference": -0.477, "mean_absolute_difference_as_percent_of_the_mean_size": 11.3, "mean_absolute_difference_in_changes_between_members_as_percent_of_their_mean_size": 17.9}, "LDA against r²SCAN+rVV10": {"on_each_member's_sign": {"agree": 3, "disagree": 0}, "on_each_pair's_order": {"agree": 3, "disagree": 0}, "mean_difference": -0.473, "mean_absolute_difference_as_percent_of_the_mean_size": 11.2, "mean_absolute_difference_in_changes_between_members_as_percent_of_their_mean_size": 10.7}, "HSE06 against r²SCAN+rVV10": {"on_each_member's_sign": {"agree": 3, "disagree": 0}, "on_each_pair's_order": {"agree": 3, "disagree": 0}, "mean_difference": 1.13, "mean_absolute_difference_as_percent_of_the_mean_size": 26.8, "mean_absolute_difference_in_changes_between_members_as_percent_of_their_mean_size": 7.1}}}, {"quantity": "the barrier to uniform reversal by the tetragonal structure, in meV per formula unit", "methods_and_checks": ["DFT, from structures that the learned potential PET-MAD proposed. Each semilocal functional has its own relaxations, and any other method is a single point on those of r²SCAN+rVV10. A barrier is its top over the starting state, so it leaves out the larger climb from any lower structure on the way. Barriers have no measured values. The nearest checks against measurements follow, for r²SCAN+rVV10. The steepest slope of a uniform reversal's energy against its polarisation, on the route where it's least, against the coercive fields along c of (111) HfO2 films with Ce, Y or Zr: 7.7 times as large on 5 values (mark 50%). This missed our marks. Films switch by nuclei and moving walls."], "members": [{"member": "n = 0 (Hf16Zr16O64)", "r²SCAN+rVV10": 62.2, "r²SCAN": 61.1, "PBEsol": 59.2, "LDA": 56.9, "HSE06": 59.4}, {"member": "n = 1 (Hf15Zr15GdScO63)", "r²SCAN+rVV10": 42.7, "r²SCAN": 41.6, "PBEsol": 40.2, "LDA": 36.9, "HSE06": 40.4}, {"member": "n = 2 (Hf14Zr14Gd2Sc2O62)", "note": "No value, as the reversed state relaxed to a structure nearer to the tetragonal phase."}], "agreement": {"margin": 2.0, "all methods": {"on_each_member's_sign": {"agree": 2, "disagree": 0}, "on_each_pair's_order": {"agree": 1, "disagree": 0}}, "r²SCAN against r²SCAN+rVV10": {"on_each_member's_sign": {"agree": 2, "disagree": 0}, "on_each_pair's_order": {"agree": 1, "disagree": 0}, "mean_difference": -1.1, "mean_absolute_difference_as_percent_of_the_mean_size": 2.1, "mean_absolute_difference_in_changes_between_members_as_percent_of_their_mean_size": 0.0}, "PBEsol against r²SCAN+rVV10": {"on_each_member's_sign": {"agree": 2, "disagree": 0}, "on_each_pair's_order": {"agree": 1, "disagree": 0}, "mean_difference": -2.75, "mean_absolute_difference_as_percent_of_the_mean_size": 5.2, "mean_absolute_difference_in_changes_between_members_as_percent_of_their_mean_size": 2.6}, "LDA against r²SCAN+rVV10": {"on_each_member's_sign": {"agree": 2, "disagree": 0}, "on_each_pair's_order": {"agree": 1, "disagree": 0}, "mean_difference": -5.55, "mean_absolute_difference_as_percent_of_the_mean_size": 10.6, "mean_absolute_difference_in_changes_between_members_as_percent_of_their_mean_size": 2.6}, "HSE06 against r²SCAN+rVV10": {"on_each_member's_sign": {"agree": 2, "disagree": 0}, "on_each_pair's_order": {"agree": 1, "disagree": 0}, "mean_difference": -2.55, "mean_absolute_difference_as_percent_of_the_mean_size": 4.9, "mean_absolute_difference_in_changes_between_members_as_percent_of_their_mean_size": 2.6}}}, {"quantity": "the barrier to uniform reversal across the cation planes, in meV per formula unit", "methods_and_checks": ["DFT, from structures that the learned potential PET-MAD proposed. Each semilocal functional has its own relaxations, and any other method is a single point on those of r²SCAN+rVV10. A barrier is its top over the starting state, so it leaves out the larger climb from any lower structure on the way. Barriers have no measured values. The nearest checks against measurements follow, for r²SCAN+rVV10. The steepest slope of a uniform reversal's energy against its polarisation, on the route where it's least, against the coercive fields along c of (111) HfO2 films with Ce, Y or Zr: 7.7 times as large on 5 values (mark 50%). This missed our marks. Films switch by nuclei and moving walls."], "members": [{"member": "n = 0 (Hf16Zr16O64)", "r²SCAN+rVV10": 148.2, "r²SCAN": 161.8, "PBEsol": 152.4, "LDA": 148.3, "HSE06": 181.5}, {"member": "n = 1 (Hf15Zr15GdScO63)", "r²SCAN+rVV10": 147.1, "r²SCAN": 158.4, "PBEsol": 148.9, "LDA": 147.4, "HSE06": 175.9}, {"member": "n = 2 (Hf14Zr14Gd2Sc2O62)", "note": "Its own record lists a doubt. The cell that is listed as the polar phase is strongly distorted, and lies 35% of the way to the tetragonal phase.", "r²SCAN": 164.3, "PBEsol": 158.9, "LDA": 169.5, "HSE06": 178.0}]}, {"quantity": "the barrier on the lowest free path found, in meV per formula unit", "methods_and_checks": ["DFT, from structures that the learned potential PET-MAD proposed. Each semilocal functional has its own relaxations, and any other method is a single point on those of r²SCAN+rVV10. A barrier is its top over the starting state, so it leaves out the larger climb from any lower structure on the way. On a free path the rows of atoms needn't reverse in step, so its barrier depends on the cell's size. The main method is r²SCAN+rVV10. The other methods have only the saddle that is highest in the main one. Barriers have no measured values. The nearest checks against measurements follow, for r²SCAN+rVV10. The steepest slope of a uniform reversal's energy against its polarisation, on the route where it's least, against the coercive fields along c of (111) HfO2 films with Ce, Y or Zr: 7.7 times as large on 5 values (mark 50%). This missed our marks. Films switch by nuclei and moving walls."], "members": [{"member": "n = 0 (Hf16Zr16O64)", "r²SCAN+rVV10": 56.8, "r²SCAN": 61.4, "PBEsol": 56.3, "LDA": 55.9}, {"member": "n = 1 (Hf15Zr15GdScO63)", "r²SCAN+rVV10": 38.0, "r²SCAN": 38.2, "PBEsol": 35.5, "LDA": 31.2, "HSE06": 36.0}, {"member": "n = 2 (Hf14Zr14Gd2Sc2O62)", "note": "Not every route had a reversed state to search towards. Its own record lists a doubt. The cell that is listed as the polar phase is strongly distorted, and lies 35% of the way to the tetragonal phase. In LDA no saddle was found near the free path's top, so it has no value there.", "r²SCAN": 33.4, "PBEsol": 34.4, "HSE06": 32.9}]}, {"quantity": "the polarisation that reverses by the tetragonal structure, in μC/cm²", "methods_and_checks": ["DFT, from structures that the learned potential PET-MAD proposed. Each semilocal functional has its own relaxations, and any other method is a single point on those of r²SCAN+rVV10. The nearest checks against measurements follow, for r²SCAN+rVV10. The polarisation by the tetragonal route, against spontaneous ones inferred from Y-doped HfO2 films: 12% off on 3 values (mark 20%). This met our marks. That polarisation, against √3 times the remanent one of (111) HfO2 films with Ce, Y or Zr: 2.1 times as large on 5 values (mark 20%); the changes are 46% off; 2 of 2 go the right way. This missed our marks. A remanent value counts only the part of a film that is polar and switches."], "members": [{"member": "n = 0 (Hf16Zr16O64)", "r²SCAN+rVV10": 53.8, "r²SCAN": 52.0, "PBEsol": 54.5, "LDA": 56.7}, {"member": "n = 1 (Hf15Zr15GdScO63)", "r²SCAN+rVV10": 48.5, "r²SCAN": 46.8, "PBEsol": 49.1, "LDA": 50.8}, {"member": "n = 2 (Hf14Zr14Gd2Sc2O62)", "note": "No value, as the reversed state relaxed to a structure nearer to the tetragonal phase."}], "agreement": {"margin": 0.3, "all methods": {"on_each_member's_sign": {"agree": 2, "disagree": 0}, "on_each_pair's_order": {"agree": 1, "disagree": 0}}, "r²SCAN against r²SCAN+rVV10": {"on_each_member's_sign": {"agree": 2, "disagree": 0}, "on_each_pair's_order": {"agree": 1, "disagree": 0}, "mean_difference": -1.75, "mean_absolute_difference_as_percent_of_the_mean_size": 3.4, "mean_absolute_difference_in_changes_between_members_as_percent_of_their_mean_size": 1.9}, "PBEsol against r²SCAN+rVV10": {"on_each_member's_sign": {"agree": 2, "disagree": 0}, "on_each_pair's_order": {"agree": 1, "disagree": 0}, "mean_difference": 0.65, "mean_absolute_difference_as_percent_of_the_mean_size": 1.3, "mean_absolute_difference_in_changes_between_members_as_percent_of_their_mean_size": 1.9}, "LDA against r²SCAN+rVV10": {"on_each_member's_sign": {"agree": 2, "disagree": 0}, "on_each_pair's_order": {"agree": 1, "disagree": 0}, "mean_difference": 2.6, "mean_absolute_difference_as_percent_of_the_mean_size": 5.1, "mean_absolute_difference_in_changes_between_members_as_percent_of_their_mean_size": 11.3}}}, {"quantity": "the polarisation that reverses across the cation planes, in μC/cm²", "methods_and_checks": ["DFT, from structures that the learned potential PET-MAD proposed. Each semilocal functional has its own relaxations, and any other method is a single point on those of r²SCAN+rVV10. The nearest checks against measurements follow, for r²SCAN+rVV10. The polarisation by the tetragonal route, against spontaneous ones inferred from Y-doped HfO2 films: 12% off on 3 values (mark 20%). This met our marks. That polarisation, against √3 times the remanent one of (111) HfO2 films with Ce, Y or Zr: 2.1 times as large on 5 values (mark 20%); the changes are 46% off; 2 of 2 go the right way. This missed our marks. A remanent value counts only the part of a film that is polar and switches."], "members": [{"member": "n = 0 (Hf16Zr16O64)", "r²SCAN+rVV10": 67.3, "r²SCAN": 68.5, "PBEsol": 67.0, "LDA": 66.7}, {"member": "n = 1 (Hf15Zr15GdScO63)", "r²SCAN+rVV10": 66.9, "r²SCAN": 68.2, "PBEsol": 66.8, "LDA": 66.9}, {"member": "n = 2 (Hf14Zr14Gd2Sc2O62)", "note": "Its own record lists a doubt. The cell that is listed as the polar phase is strongly distorted, and lies 35% of the way to the tetragonal phase.", "r²SCAN": 73.1, "PBEsol": 72.8, "LDA": 74.8}]}]}